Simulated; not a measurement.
{"formula": "Hf2Ru3Al", "space_group": "P4/mmm", "property": "orbital make-up of the electronic states", "method": {"name": "r²SCAN, with Löwdin's projections of the states", "program": "our DFT code", "known_error": "In our tests on 61 crystals, our DFT code and VASP agreed within 0.05 eV on a centre and 1 point on a share nine times in ten, but another choice of orbitals often changes a share by 10 to 60% of itself, and typically moves a centre by 0.1 eV, or by 0.3 for an early metal's d and 0.7 for a metal's p."}, "notes": ["Our DFT code projects the states on free atoms' orbitals, made orthogonal by Löwdin's method, and our own script averages over energy, so counts and shares are approximate.", "A shell's centre is the mean energy of the middle 80% of its filled states, over all its element's atoms, and its marks are the means around their 10% and 90% points. Its count includes its share of the bonds, so a formally empty shell has one too.", "Energies are from the Fermi level, and states are counted down to −12 eV, or −17 for Hf 5d and Al 3p. A shell may have gaps between its marks, so its centre is a mean and needn't be a level. Weight in a distant band can pull a mark far out, and the centre too.", "Densities of states are of both spins, and are converged to about 5%, except beside narrow peaks and in dips. Those at the Fermi level are averaged over about 0.1 eV, so beside a steep edge they take in its tail.", "The rest of the states lies in shells that aren't named, such as most elements' outer s, or in no orbital, as between the atoms. Most metals' empty p shells aren't projected on, so their neighbours' counts and shares take in part of that weight.", "These states are calculated without spin–orbit coupling, which would split Hf 5d."], "structure": {"cell": {"a": 3.174, "c": 9.347}, "sites": [["Hf", "2g", 0, 0, 0.1764], ["Ru", "1c", 0.5, 0.5, 0], ["Ru", "2h", 0.5, 0.5, 0.3451], ["Al", "1b", 0, 0, 0.5]], "relaxed_in": "r²SCAN", "starting_structure": "a calculated one from the Alexandria database"}, "values": {"filled_shells": {"Hf 5d": {"electrons_per_atom": 2.9, "centre_eV": -2.65, "lower_mark_eV": -4.4, "upper_mark_eV": -0.8}, "Ru 4d": {"electrons_per_atom": 7.4, "centre_eV": -2.25, "lower_mark_eV": -4.1, "upper_mark_eV": -0.7}, "Al 3p": {"electrons_per_atom": 2.0, "centre_eV": -3.41, "lower_mark_eV": -6.3, "upper_mark_eV": -0.9}}, "states_at_the_fermi_level_per_eV_per_atom": 0.33, "mean_states_per_eV_per_atom_in_ranges_from_the_fermi_level": {"−1.5 to 0 eV": 1.0, "−0.3 to 0 eV": 0.41, "0 to 0.3 eV": 0.26, "0 to 1.5 eV": 0.23}, "shares_at_the_fermi_level_percent": {"Ru 4d": 42, "Hf 5d": 27, "Al 3p": 11, "the rest": 21}, "states_at_the_fermi_level_per_eV_per_atom_of_its_element": {"Hf 5d": 0.27, "Ru 4d": 0.28, "Al 3p": 0.21}}, "ground_state": {"method": "r²SCAN", "program": "our DFT code", "energy_above_hull_meV_per_atom": 10, "magnetic_order": "none"}, "notes_on_the_results": {"notes": ["Within 1.5 eV of the Fermi level the density of states, per eV and atom and averaged over about 0.1 eV, is highest (1.51) at −0.95 eV. Within 1.5 eV of the Fermi level it is lowest (0.086) at +0.75 eV."]}, "run_times": {"this_property": ["Our DFT code, r²SCAN single point with density of states (6 atoms, 484 k-points, 3,087-point k-mesh for the density of states): 34 s on 4 vCPUs (AMD EPYC)."]}}